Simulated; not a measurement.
{"formula": "CeEuAgSi3", "space_group": "Fmmm", "property": "magnetic ground state among collinear orders", "method": {"name": "r²SCAN", "program": "dft", "known_error": "On compounds of Ce, Yb and the actinides in our tests, it told rightly whether a magnet has a net moment or is an antiferromagnet in 29 of 41, and gave moments to 30 of 43 that have no magnetic order. Its competing phases and elements may have used any of our builds. Put on one zero, their energies agreed within 0.13 meV per atom in nine of ten, but about one magnetic run in fifty ended in another state."}, "notes": ["The moments are spins alone, and a site's is that within a sphere whose radius is about 0.4 of its atom's shortest bond.", "The polarisation is averaged over about 0.1 eV.", "Eu's filled 4f levels lie too high, and can add states of one spin at the Fermi level, so the polarisation may be far too large.", "r²SCAN leaves the 4f electron of trivalent Ce at the Fermi level, which can make an insulator a metal. A partly filled 4f shell has several states in r²SCAN, and a calculation can end in one that is up to 0.1 eV per atom above the lowest. r²SCAN puts Eu's filled 4f levels too high, which narrows the gap of a compound of divalent Eu or closes it, and its volume can be 5% too small.", "r²SCAN can give a metal moments that are too large, or that the real one lacks, and can choose the wrong order.", "The moment on Ce is the spin alone, without the orbital moment, which opposes the spin and is usually larger."], "caution": "Some of these results are doubtful; see the notes after them.", "structure": {"cell": {"a": 8.348, "b": 8.686, "c": 14.52}, "sites": [["Ce", "8h", 0, 0.2425, 0], ["Eu", "8f", 0.25, 0.25, 0.25], ["Ag", "8i", 0, 0, 0.3324], ["Si", "8i", 0, 0, 0.1614], ["Si", "16n", 0.2452, 0, 0.0807]], "relaxed_in": "r²SCAN", "starting_structure": "a calculated one from the Open Quantum Materials Database"}, "values": {"magnetic_order": "ferrimagnetic", "kind_of_order_is_decided_in_this_method": false, "net_moment_μB_per_formula_unit": 1.04, "magnetisation_T": 0.092, "site_moments_μB": {"Ce": 0.95, "Eu": [6.82, -6.82]}, "spin_polarisation_at_fermi_level_percent": 12, "list_of_orders": [{"order": "spins opposed in none of the Eu–Eu pairs at 4.17 Å, none of the Ce–Ce pairs at 4.17 Å, half of the Ce–Eu pairs at 4.19 Å and all of the Ce–Ce pairs at 7.27 Å", "energy_meV_per_magnetic_atom": -39}, {"order": "spins opposed in none of the Eu–Eu pairs at 4.17 Å, all of the Ce–Ce pairs at 4.17 Å, half of the Ce–Eu pairs at 4.19 Å and none of the Ce–Ce pairs at 7.27 Å", "energy_meV_per_magnetic_atom": -34}, {"order": "spins opposed in half of the Eu–Eu pairs at 4.17 Å, half of the Ce–Ce pairs at 4.17 Å, 3/4 of the Ce–Eu pairs at 4.19 Å and half of the Ce–Ce pairs at 7.27 Å", "energy_meV_per_magnetic_atom": -34}, {"order": "spins opposed in all of the Eu–Eu pairs at 4.17 Å, all of the Ce–Ce pairs at 4.17 Å, half of the Ce–Eu pairs at 4.19 Å and all of the Ce–Ce pairs at 7.27 Å", "energy_meV_per_magnetic_atom": -28}, {"order": "Ce opposed to Eu (spins opposed in none of the Eu–Eu pairs at 4.17 Å, none of the Ce–Ce pairs at 4.17 Å, all of the Ce–Eu pairs at 4.19 Å and none of the Ce–Ce pairs at 7.27 Å)", "energy_meV_per_magnetic_atom": 0}]}, "ground_state": {"method": "r²SCAN", "program": "dft", "energy_above_hull_meV_per_atom": 0}, "notes_on_the_results": {"notes": ["By their coarse meshes of k-points, the list's energies can be several meV off.", "The magnetic order is undecided, since the lowest states are too close to rank with confidence. One of them has a net moment of 6.2 μB per formula unit, and the values are for another. Spins are opposed in half of the Ce–Eu pairs at 4.19 Å and in none of the Ce–Ce pairs at 4.21 Å.", "This is the lowest state found from 19 collinear starts. The list's distances and energies, per Ce or Eu atom, are from rougher runs with fewer k-points, on the structure to which parallel spins first relaxed. The order that ends lowest has none of Eu–Eu at 4.17 Å, none of Ce–Ce at 4.17 Å, half of Ce–Eu at 4.19 Å and none of Ce–Ce at 7.27 Å opposed. With the two compared states relaxed and with the full k-points, this state lies 0.7 meV per Ce or Eu atom below the state that parallel spins led to. Some spins of a parallel start turned over by themselves, so there is no relaxed parallel state to compare with. The list leaves out further states, from −34 up.", "The state that parallel spins led to gains 41 meV per Ce or Eu atom by a distortion that changes the crystal's symmetry, to which an opposed order led, and the comparison allows for that. Much of that gain may come from another filling of the f orbitals, and not from the atoms' moves."]}}